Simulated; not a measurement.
{"formula": "NiRu2Ir3", "space_group": "P2_1/m", "property": "plasma frequency and Fermi velocity", "method": {"name": "r²SCAN", "program": "The DFT code and BoltzTraP2 26.3.1", "known_error": "In our tests on 28 metals, its plasma frequencies missed the measured ones by 13% in the median and were mostly too high, most of all in the magnets Fe and FeSn, at 1.7 and 2.6 times the measured."}, "notes": ["BoltzTraP2 interpolated the bands from 14564 irreducible k-points. The sums over the Fermi surface are at 300 K, without spin–orbit coupling. The plasma frequency is Drude's, unscreened. All electrons are taken to have one mean free path λ, which isn't calculated. Correlations that make electrons heavier are left out."], "values": {"plasma_frequency_eV": 4.82, "rms_fermi_velocity_1e5_m_per_s": 3.68, "resistivity_times_mean_free_path_1e-16_ohm_m2": 8.53, "lowest_plasma_frequency_eV": 4.27, "highest_plasma_frequency_eV": 5.48, "resistivity_times_mean_free_path_along_best_axis_1e-16_ohm_m2": 7.04, "resistivity_times_mean_free_path_along_worst_axis_1e-16_ohm_m2": 10.5}, "structure": {"cell": {"a": 5.342, "b": 3.761, "c": 8.023, "beta": 90.43}, "sites": [["Ni", "2e", 0.1272, 0.25, 0.2514], ["Ru", "2e", 0.1197, 0.25, 0.5825], ["Ru", "2e", 0.6235, 0.25, 0.923], ["Ir", "2e", 0.1203, 0.25, 0.9137], ["Ir", "2e", 0.623, 0.25, 0.2483], ["Ir", "2e", 0.6294, 0.25, 0.5806]], "relaxed_in": "r²SCAN", "starting_structure": "a calculated one from the Alexandria database"}, "ground_state": {"method": "r²SCAN", "program": "dft", "energy_above_hull_meV_per_atom": 45, "magnetic_order": "none"}, "notes_on_the_results": {"notes": ["The plasma frequency is 5.48 eV at 2° from a, 4.64 along b and 4.27 at 2° from the normal to the ab plane, with a root mean square of 4.82. On their own k-mesh, these sums have 0.88 states per eV and atom at the Fermi level.", "The resistivity times λ is 7.04 × 10⁻¹⁶ Ω m² at 4° from a, 8.73 along b and 10.5 at 4° from the normal to the ab plane, with a harmonic mean of 8.53."]}, "run_times": {"this_property": ["r²SCAN single point with band energies, 40 runs (12 atoms, 288 k-points): from 14 s (bands at 441 k-points) to 81 s (bands at 809 k-points) on 16 vCPUs, summing to 24 min.", "BoltzTraP2, band interpolation and Boltzmann transport, 4 runs (12 atoms, 13 bands): from 4 s (130 irreducible k-points) to 51 s (2,522 irreducible k-points) on 4 vCPUs (AMD EPYC), summing to 74 s.", "BoltzTraP2, band interpolation and Boltzmann transport, 2 runs (12 atoms, 13 bands): 1.9 min (6,970 irreducible k-points) and 9.2 min (14,564 irreducible k-points) on 32 vCPUs (Intel Xeon).", "Together these used 12 vCPU-hours."]}}